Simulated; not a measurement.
{"formula": "AgCuFeO4", "space_group": "C2/m", "property": "orbital make-up of the electronic states", "method": {"name": "r²SCAN+U (U = 3 eV on Cu and 2.5 eV on Fe), with Löwdin's projections of the states", "program": "our DFT code", "known_error": "In our tests on eleven compounds of Cr to Ni, VASP's U, which acts on other orbitals than our DFT code's, gave the d states 1 to 9 points more of the valence edge, in one made the lowest empty state another band's, and moved the d states' centre up by up to 0.4 eV and the anion's p down by up to 0.6 in the five where those were compared, while another choice of orbitals often changes a share by 10 to 60% of itself."}, "notes": ["Our DFT code projects the states on free atoms' orbitals, made orthogonal by Löwdin's method, and our own script averages over energy, so counts and shares are approximate.", "A shell's centre is the mean energy of the middle 80% of its filled states, over all its element's atoms, and its marks are the means around their 10% and 90% points. Its count includes its share of the bonds, so a formally empty shell has one too.", "What a shell has below the lowest energy that is counted, as in the 2s bands of N, O and F, is left out, so its count can be short.", "Energies are from the valence-band top, and states are counted down to −12 eV. A shell may have gaps between its marks, so its centre is a mean and needn't be a level. Weight in a distant band can pull a mark far out, and the centre too.", "The U lowers the filled states of the shell that it acts on and raises the empty ones, so these figures depend on its size.", "The shares of the highest filled and the lowest empty state are means over any states that are degenerate with them. Those within 0.3 eV can differ, since a flatter band nearby can outweigh that state.", "The rest of the states lies in shells that aren't named, such as most elements' outer s, or in no orbital, as between the atoms. Most metals' empty p shells aren't projected on, so their neighbours' counts and shares take in part of that weight.", "The remaining notes are on the crystal's structure and ground state.", "In our tests on oxides, the gap in r²SCAN with a U missed measured ones by 0.5 eV on average, and was about as often too wide as too narrow.", "r²SCAN+U can choose the wrong magnetic order, or give one to a crystal that really has none."], "caution": "The crystal's structure or ground state is in some doubt; see the notes after the results.", "values": {"filled_shells": {"Ag 4d": {"electrons_per_atom": 9.6, "centre_eV": -2.46, "lower_mark_eV": -4.7, "upper_mark_eV": -0.8}, "Cu 3d": {"electrons_per_atom": 9.1, "centre_eV": -4.42, "lower_mark_eV": -6.4, "upper_mark_eV": -2.5}, "Fe 3d": {"electrons_per_atom": 5.7, "centre_eV": -6.15, "lower_mark_eV": -7.6, "upper_mark_eV": -2.4}, "O 2p": {"electrons_per_atom": 5.0, "centre_eV": -3.83, "lower_mark_eV": -6.6, "upper_mark_eV": -1.1}}, "shares_within_0.3_eV_of_the_valence_band_top_percent": {"O 2p": 47, "Ag 4d": 44, "Fe 3d": 5, "Cu 3d": 2, "the rest": 3}, "shares_within_0.3_eV_of_the_conduction_band_bottom_percent": {"O 2p": 54, "Cu 3d": 23, "Fe 3d": 10, "Ag 4d": 7, "the rest": 5}, "shares_of_the_highest_filled_state_percent": {"O 2p": 49, "Ag 4d": 49, "the rest": 2}, "shares_of_the_lowest_empty_state_percent": {"O 2p": 48, "Cu 3d": 30, "Ag 4d": 9, "Fe 3d": 5, "the rest": 8}}, "structure": {"cell": {"a": 11.459, "b": 5.741, "c": 5.52, "beta": 115.61}, "sites": [["Ag", "4i", 0.4017, 0, 0.6165], ["Cu", "2a", 0, 0, 0], ["Cu", "2c", 0, 0, 0.5], ["Fe", "4e", 0.25, 0.25, 0], ["O", "4i", 0.2444, 0, 0.2155], ["O", "4i", 0.264, 0, 0.7963], ["O", "8j", 0.0395, 0.2082, 0.7851]], "relaxed_in": "r²SCAN+U (U = 3 eV on Cu and 2.5 eV on Fe)", "starting_structure": "a calculated one, made by putting other elements into a structure from the Materials Project or the Crystallography Open Database and relaxing it with the learned potential PET-OMat"}, "ground_state": {"method": "r²SCAN+U", "program": "our DFT code", "energy_above_hull_meV_per_atom": 115, "magnetic_order": "antiferromagnetic"}, "notes_on_the_results": {"notes": ["The remaining notes are on the crystal's structure and ground state.", "The crystal's relaxation began in space group Imma with 14 atoms in the primitive cell, and didn't keep that symmetry.", "The electrons with a U may settle in several states, and this is the lowest that a search found in this cell."]}, "run_times": {"this_property": ["Our DFT code, r²SCAN+U single point with density of states (28 atoms, 6×6×6 k-mesh, 11×11×11 k-mesh for the density of states, spin-polarised): 3.3 min on 16 vCPUs (AMD EPYC)."]}}